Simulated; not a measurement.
{"formula": "MgGeN2", "space_group": "Pna2_1", "property": "a calculation that gave no result", "of": {"calculation": "a search for hops corrected by DFT", "settings": {"ion": "Mg", "by": "interstitial", "directions": 3}}, "method": {"name": "a search for hops corrected by DFT, for the crystal as relaxed in r²SCAN", "program": "UPET 0.3.1, and the DFT code"}, "notes": ["The remaining notes are on the crystal's structure and ground state.", "The gap in r²SCAN is typically 20 to 30% too narrow, by our tests."], "structure": {"cell": {"a": 5.497, "b": 6.606, "c": 5.171}, "sites": [["Mg", "4a", 0.0849, 0.1234, 0], ["Ge", "4a", 0.0736, 0.6258, 0.0078], ["N", "4a", 0.0598, 0.6066, 0.3673], ["N", "4a", 0.1006, 0.1439, 0.406]], "relaxed_in": "r²SCAN", "starting_structure": "a calculated one from the Materials Project"}, "ground_state": {"method": "r²SCAN", "program": "dft", "energy_above_hull_meV_per_atom": 0, "magnetic_order": "none"}, "notes_on_the_results": {"notes": ["No barrier is given for interstitial Mg in all three directions, since one candidate hop's saddle wasn't reached or wasn't sought, and the learned potential's rough energy halfway along it leaves open that this hop gives a lower path. The search ran in the learned potential PET-MAD, in a supercell of 64 atoms that repeats every 10.0 Å, with the crystal's lattice held. The interstitial is made by adding Mg²⁺, against a uniform background charge. As the potential relaxes it, without DFT, the interstitial can rest in several forms. Form A is at (0.29, 0.37, 0.17), with 5 N at 2.03 to 2.34 Å and 3 Ge at 2.44 to 2.73 Å. Form B, which is 0.54 eV higher, is at (0.20, 0.90, 0.20), with 4 N at 1.97 to 2.22 Å and 3 Ge at 2.39 to 2.59 Å. Energies are counted from the interstitial's lowest form, and the potential's values, with the same correction for the cell's size, are in brackets. Those, and the lengths of the hops, come from structures that the potential relaxed and DFT didn't. The interstitial's hop calculated in r²SCAN is one from form A to form A, in which 2 atoms move together, by 2.48 and 1.83 Å, with its saddle at 0.92 eV (0.96). The potential's own energies, on structures that it relaxed and DFT didn't, give 0.96 eV. Taken as they stand, DFT's give a path in all three directions at 0.92 eV, which includes −0.07 eV for the cell's size, from structures that the potential relaxed and DFT didn't. That figure fails a check, so it may be far off, and doesn't count as a value. The path also needs 1 other kind of hop, with a lower saddle, which only the potential calculated. The potential's own figures are also in doubt, since the search failed to reach the saddle of a hop that may decide the barrier. Within one search, any second potential only recalculates the energies, with no atom moved, and its figures aren't given here.", "The remaining notes are on the crystal's structure and ground state.", "An estimate puts this formula's other structure higher. It rests on a stored DFT result in the DFT code's r²SCAN+rVV10, shifted by a fit to the scale of the DFT code's r²SCAN. Only the shift depends on a structure that a learned potential relaxed."]}, "run_times": {"this_calculation": ["The learned potential PET-MAD, relaxations and nudged elastic bands for an interstitial's hops (65 atoms, at least 15 paths, minima and saddles relaxed again with 257 atoms): 38 min on 16 vCPUs (Intel Xeon).", "The learned potential PET-MAD, finite-difference Hessian to precondition DFT's steps, 2 runs (65 atoms): 41 to 45 s each on 4 vCPUs (AMD EPYC).", "r²SCAN single point, 4 runs (65 atoms, 1 k-point, charged cell): 10 to 11 s each on 4 vCPUs (AMD EPYC), summing to 41 s.", "Together these used 10 vCPU-hours."]}}